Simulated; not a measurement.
{"formula": "Ca2HfPt4Ga3", "space_group": "P-4m2", "property": "relaxed structure and formation energy", "method": {"name": "r²SCAN", "program": "our DFT code", "known_error": "On alloys and other crystals with few anions or none in our tests, it missed measured formation enthalpies by 0.05 eV per atom and volumes by 1.5% on average. Its competing phases and elements may have used any of our builds. Put on one zero, their energies agreed within 0.13 meV per atom in nine of ten, but about one magnetic run in fifty ended in another state."}, "notes": ["A learned potential took the relaxation's first steps, and DFT finished it. No distortion of lower symmetry was looked for, except any that an order of spins or orbitals brings, so the crystal may be unstable against one.", "The values with spin–orbit coupling rest on a further run, with no atom moved. All the others leave it out. In our tests on six compounds, our DFT code and VASP differed by 0.01 eV per atom on average in the coupling's effect on the formation energy.", "The hull is built from a list of measured and predicted phases of these elements, in the same method. Most of those were relaxed by a learned potential and then loosely by DFT, which in a few left the potential's cell as it was.", "In our tests the cohesive energies of 22 transition metals missed by 0.4 eV per atom on average, and a compound carries its elements' errors in proportion.", "The states at the Fermi level are averaged over about 0.1 eV.", "A label such as Pt1 counts that element's sites, in the structure's order.", "The formation energy is relative to fcc Ca, hcp Hf, fcc Pt and α-Ga.", "Our list of phases has no other structure of this formula, so none was compared."], "structure": {"cell": {"a": 4.151, "c": 11.191}, "sites": [["Ca", "2g", 0, 0.5, 0.2646], ["Hf", "1a", 0, 0, 0], ["Pt", "1c", 0.5, 0.5, 0.5], ["Pt", "1d", 0, 0, 0.5], ["Pt", "2g", 0, 0.5, 0.8524], ["Ga", "1b", 0.5, 0.5, 0], ["Ga", "2g", 0, 0.5, 0.6294]], "relaxed_in": "r²SCAN", "before_relaxation": {"source": "a calculated one from the Alexandria database", "space_group": "P-4m2", "cell": {"a": 4.166, "c": 11.364}, "sites": [["Ca", "2g", 0, 0.5, 0.2625], ["Hf", "1a", 0, 0, 0], ["Pt", "1c", 0.5, 0.5, 0.5], ["Pt", "1d", 0, 0, 0.5], ["Pt", "2g", 0, 0.5, 0.8523], ["Ga", "1b", 0.5, 0.5, 0], ["Ga", "2g", 0, 0.5, 0.6307]]}}, "values": {"formation_energy_eV_per_atom": -0.975, "energy_above_hull_meV_per_atom": 48, "cohesive_energy_eV_per_atom": 5.15, "band_gap_eV": 0.0, "states_at_fermi_level_per_eV_per_atom": 0.51, "unenhanced_sommerfeld_coefficient_mJ_per_K2_per_mol_of_atoms": 1.2, "density_g_per_cm3": 10.75, "volume_Å3_per_atom": 19.29, "magnetic_order": "none", "formation_energy_with_spin_orbit_eV_per_atom": -0.96, "band_gap_with_spin_orbit_eV": 0.0, "states_at_fermi_level_with_spin_orbit_per_eV_per_atom": 0.49, "dimensions_of_bonding": 3, "is_polar": false, "nearest_neighbours_Å": {"Pt–Ga": 2.5, "Hf–Pt": 2.65, "Ca–Ga": 3.17}, "neighbours": {"Ca": "6 Ga (4 at 3.17 and 2 at 3.62 Å), 8 Pt (4 at 3.21 and 4 at 3.35 Å) and 2 Hf at 3.62 Å", "Hf": "4 Pt at 2.65 Å, 4 Ga at 2.94 Å and 4 Ca at 3.62 Å", "Pt1 and Pt2": "4 Ga at 2.53 Å, 4 Pt at 2.94 Å and 4 Ca at 3.35 Å [distorted cuboctahedron]", "Pt3": "3 Ga (1 at 2.50 and 2 at 2.65 Å), 2 Hf at 2.65 Å and 4 Ca at 3.21 Å", "Ga1": "4 Pt at 2.65 Å, 4 Hf at 2.94 Å and 4 Ca at 3.62 Å", "Ga2": "5 Pt (1 at 2.50 and 4 at 2.53 Å) and 4 Ca at 3.17 Å"}, "lowest_mixture_of_other_formulas": [{"formula": "CaPtGa", "space_group": "Pnma", "share_of_atoms": 0.6, "formation_energy_eV_per_atom": -0.989, "structure_is_from": "the Materials Project"}, {"formula": "Pt2HfGa", "space_group": "P6_3/mmc", "share_of_atoms": 0.4, "formation_energy_eV_per_atom": -1.076, "structure_is_from": "Alexandria"}], "energy_above_that_mixture_meV_per_atom": 48}, "notes_on_the_results": {"notes": ["No lower state came from starting with parallel spins."]}, "run_times": {"relaxation_and_ground_state": ["The learned potential PET-MAD, first guess at the structure, which DFT may not use (10 atoms): 12 s on 4 vCPUs (AMD EPYC).", "Our DFT code, r²SCAN single point, 5 runs (10 atoms): from 15 s (196 k-points, light settings) to 27 s (196 k-points, spin-polarised, light settings) on 4 vCPUs (AMD EPYC), summing to 1.8 min.", "Our DFT code, r²SCAN relaxation (10 atoms, 196 k-points, 5 steps): 28 s on 4 vCPUs (AMD EPYC).", "Our DFT code, r²SCAN single point with band energies (10 atoms, 256 k-points, bands at 115 k-points): 17 s on 16 vCPUs (AMD EPYC).", "Our DFT code, r²SCAN single point with density of states (10 atoms, 147 k-points, 1,176-point k-mesh for the density of states): 13 s on 16 vCPUs (AMD EPYC).", "Our DFT code, r²SCAN+SOC single point with density of states (10 atoms, 147 k-points, 1,176-point k-mesh for the density of states): 45 s on 16 vCPUs (AMD EPYC).", "Together these used 30 vCPU-minutes."]}}